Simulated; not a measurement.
{"material": "amorphous Sr₀.₆Hf₀.₄O₁.₄ on 4H-SiC", "family": "amorphous insulators on GaN and silicon carbide", "design": {"channel": "4H-SiC", "host": "Sr", "guest": "Hf", "share": 0.4, "nitrogen": 0}, "what": "one periodic stack of partly crystallised Sr₀.₆Hf₀.₄O₁.₄ and 4H-SiC(0001), with two interfaces", "formula": "Hf16Sr24C120H24O68Si120", "method": "Quenched from the melt with the learned potential PET-MAD, and partly relaxed in r²SCAN with the channel's inner planes held. The barriers use this stack's line-up, HSE06 edges for the channel, and dielectric-dependent PBE0 edges for the vibrating glass. The channel is two mirrored halves, whose backs are capped with hydrogen and face each other across a gap.", "check_against_measurements": {"summary": "Barriers for holes were compared with 18 photoemission values from three groups, mostly of simple oxides on GaN. A change of insulator within one group's values was 0.63 eV off, against 1.03 eV for predicting no change, but among the metal oxides alone it was hardly better than predicting no change. Barriers for electrons failed the same check (1.6 eV off, no better than no change), and oxynitrides, the interface's own dipole and the other properties are unchecked.", "properties": {"barrier for holes": {"bar": "missed, with an error in a change of 0.63 eV, where 0.5 was allowed and predicting no change gives 1.03", "least_change_taken_as_resolved": "0.65 eV"}}, "failed": {"barrier for electrons": "an error in a change of 1.63 eV, against a bar of 0.50 and 1.60 for predicting no change"}}, "known_limit": "Against 12 measured cases on GaN and SiC, ten of this method's conduction edges were within about 0.8 eV, as often high as low. MgO's was about 3 eV too low, and that of an oxide of Al and Ti 1.5 eV too high. So a change in the barrier for electrons between insulators was no better than predicting none.", "caveats": ["By our own rule, a cell is partly crystallised if its cations' strongest Bragg peak is over half a perfect crystal's. Glassy ones have 0.15 to 0.4 of it, and some lie between.", "The hybrid's gaps of these glasses can miss those of real films by about 2 eV either way. Silica's is 9.9 eV against a measured 8.9 (Afanas'ev and Stesmans, 2000), and MgO's barriers on GaN are 2.3 eV for holes and 0.1 for electrons, against a measured 1.2 and 2.8 (Supardan and colleagues, 2019)."], "quench_ps": 13.8, "partly_crystallised": true, "strongest_bragg_peak_of_the_cations": 0.524, "barriers_ev": {"electrons": 0.418, "holes": 2.015}, "r2scan_gap_at_one_k_point_ev": 0.637, "largest_force_left_ev_angstrom": 0.106, "structure_from_learned_potential": {"lattice_angstrom": [[9.228, 5.328, 0.0], [-9.228, 5.328, 0.0], [0.0, 0.0, 47.85]], "sites_fractional": [["Si", 0.0015, 0.505, 0.5743], ["Si", 0.1718, 0.8334, 0.5729], ["Si", 0.0042, 0.0003, 0.5754], ["Si", 0.17, 0.331, 0.5743], ["Si", 0.3286, 0.6643, 0.5726], ["Si", 0.3362, 0.1697, 0.5736], ["Si", 0.4984, 0.5091, 0.5743], ["Si", 0.6686, 0.8349, 0.5737], ["Si", 0.4994, 0.9988, 0.5651], ["Si", 0.6681, 0.3371, 0.5649], ["Si", 0.8254, 0.6628, 0.5739], ["Si", 0.8398, 0.1697, 0.5761], ["C", 0.1661, 0.6669, 0.5588], ["C", 0.3357, 0.0044, 0.5587], ["C", 0.169, 0.1651, 0.5599], ["C", 0.3316, 0.4992, 0.5594], ["C", 0.5002, 0.8326, 0.5592], ["C", 0.501, 0.3387, 0.5605], ["C", 0.6649, 0.6686, 0.5592], ["C", 0.8368, 0.0024, 0.5611], ["C", 0.6693, 0.1681, 0.5603], ["C", 0.8344, 0.5015, 0.5589], ["C", 0.9993, 0.8309, 0.5612], ["C", 0.0025, 0.3357, 0.5612], ["Si", 0.166, 0.6658, 0.5201], ["Si", 0.3324, 0.0003, 0.5192], ["Si", 0.1663, 0.166, 0.5207], ["Si", 0.3324, 0.4996, 0.5204], ["Si", 0.4998, 0.8321, 0.5194], ["Si", 0.4993, 0.335, 0.5198], ["Si", 0.6665, 0.6675, 0.5204], ["Si", 0.8352, 0.0006, 0.5213], ["Si", 0.6682, 0.1669, 0.5191], ["Si", 0.8345, 0.5013, 0.5194], ["Si", 0.9992, 0.8329, 0.5212], ["Si", 0.0013, 0.3337, 0.5213], ["C", 0.1667, 0.5, 0.5071], ["C", 0.3333, 0.8333, 0.5071], ["C", 0.1667, 1.0, 0.5071], ["C", 0.3333, 0.3333, 0.5071], ["C", 0.5, 0.6667, 0.5071], ["C", 0.5, 0.1667, 0.5071], ["C", 0.6667, 0.5, 0.5071], ["C", 0.8333, 0.8333, 0.5071], ["C", 0.6667, 1.0, 0.5071], ["C", 0.8333, 0.3333, 0.5071], ["C", 0.0, 0.6667, 0.5071], ["C", 0.0, 0.1667, 0.5071], ["Si", 0.1667, 0.5, 0.4675], ["Si", 0.3333, 0.8333, 0.4675], ["Si", 0.1667, 1.0, 0.4675], ["Si", 0.3333, 0.3333, 0.4675], ["Si", 0.5, 0.6667, 0.4675], ["Si", 0.5, 0.1667, 0.4675], ["Si", 0.6667, 0.5, 0.4675], ["Si", 0.8333, 0.8333, 0.4675], ["Si", 0.6667, 1.0, 0.4675], ["Si", 0.8333, 0.3333, 0.4675], ["Si", 0.0, 0.6667, 0.4675], ["Si", 0.0, 0.1667, 0.4675], ["C", 0.1667, 0.6667, 0.4543], ["C", 0.3333, 0.0, 0.4543], ["C", 0.1667, 0.1667, 0.4543], ["C", 0.3333, 0.5, 0.4543], ["C", 0.5, 0.8333, 0.4543], ["C", 0.5, 0.3333, 0.4543], ["C", 0.6667, 0.6667, 0.4543], ["C", 0.8333, 0.0, 0.4543], ["C", 0.6667, 0.1667, 0.4543], ["C", 0.8333, 0.5, 0.4543], ["C", 0.0, 0.8333, 0.4543], ["C", 0.0, 0.3333, 0.4543], ["Si", 0.1667, 0.6667, 0.4148], ["Si", 0.3333, 0.0, 0.4148], ["Si", 0.1667, 0.1667, 0.4148], ["Si", 0.3333, 0.5, 0.4148], ["Si", 0.5, 0.8333, 0.4148], ["Si", 0.5, 0.3333, 0.4148], ["Si", 0.6667, 0.6667, 0.4148], ["Si", 0.8333, 0.0, 0.4148], ["Si", 0.6667, 0.1667, 0.4148], ["Si", 0.8333, 0.5, 0.4148], ["Si", 0.0, 0.8333, 0.4148], ["Si", 0.0, 0.3333, 0.4148], ["C", 1.0, 0.5, 0.4018], ["C", 0.1667, 0.8333, 0.4018], ["C", 0.0, 0.0, 0.4018], ["C", 0.1667, 0.3333, 0.4018], ["C", 0.3333, 0.6667, 0.4018], ["C", 0.3333, 0.1667, 0.4018], ["C", 0.5, 0.5, 0.4018], ["C", 0.6667, 0.8333, 0.4018], ["C", 0.5, 1.0, 0.4018], ["C", 0.6667, 0.3333, 0.4018], ["C", 0.8333, 0.6667, 0.4018], ["C", 0.8333, 0.1667, 0.4018], ["Si", 1.0, 0.5, 0.3622], ["Si", 0.1667, 0.8333, 0.3622], ["Si", 0.0, 0.0, 0.3622], ["Si", 0.1667, 0.3333, 0.3622], ["Si", 0.3333, 0.6667, 0.3622], ["Si", 0.3333, 0.1667, 0.3622], ["Si", 0.5, 0.5, 0.3622], ["Si", 0.6667, 0.8333, 0.3622], ["Si", 0.5, 1.0, 0.3622], ["Si", 0.6667, 0.3333, 0.3622], ["Si", 0.8333, 0.6667, 0.3622], ["Si", 0.8333, 0.1667, 0.3622], ["C", 0.1667, 0.6667, 0.3491], ["C", 0.3333, 0.0, 0.3491], ["C", 0.1667, 0.1667, 0.3491], ["C", 0.3333, 0.5, 0.3491], ["C", 0.5, 0.8333, 0.3491], ["C", 0.5, 0.3333, 0.3491], ["C", 0.6667, 0.6667, 0.3491], ["C", 0.8333, 0.0, 0.3491], ["C", 0.6667, 0.1667, 0.3491], ["C", 0.8333, 0.5, 0.3491], ["C", 0.0, 0.8333, 0.3491], ["C", 0.0, 0.3333, 0.3491], ["H", 0.1667, 0.6667, 0.3267], ["H", 0.3333, 0.0, 0.3267], ["H", 0.1667, 0.1667, 0.3267], ["H", 0.3333, 0.5, 0.3267], ["H", 0.5, 0.8333, 0.3267], ["H", 0.5, 0.3333, 0.3267], ["H", 0.6667, 0.6667, 0.3267], ["H", 0.8333, 0.0, 0.3267], ["H", 0.6667, 0.1667, 0.3267], ["H", 0.8333, 0.5, 0.3267], ["H", 0.0, 0.8333, 0.3267], ["H", 0.0, 0.3333, 0.3267], ["Si", 0.9944, 0.4989, 0.0017], ["Si", 0.1666, 0.8274, 0.9992], ["Si", 0.9979, 0.0065, 0.9982], ["Si", 0.1648, 0.3347, 0.0011], ["Si", 0.3349, 0.6648, 0.9995], ["Si", 0.329, 0.168, 0.9997], ["Si", 0.5019, 0.5047, 0.9994], ["Si", 0.6654, 0.8398, 0.9988], ["Si", 0.4966, 0.003, 0.9992], ["Si", 0.6611, 0.3335, 0.0008], ["Si", 0.8335, 0.6704, 0.9968], ["Si", 0.8303, 0.1684, 0.9998], ["C", 0.1665, 0.6636, 0.0134], ["C", 0.3301, 0.9999, 0.0123], ["C", 0.164, 0.1675, 0.0132], ["C", 0.3333, 0.5006, 0.0133], ["C", 0.4974, 0.8356, 0.0122], ["C", 0.4955, 0.3342, 0.0133], ["C", 0.669, 0.673, 0.0119], ["C", 0.8318, 0.0027, 0.0128], ["C", 0.6639, 0.1667, 0.0131], ["C", 0.8293, 0.5028, 0.0129], ["C", 0.0009, 0.8366, 0.0107], ["C", 0.9964, 0.3329, 0.0135], ["Si", 0.167, 0.6662, 0.0527], ["Si", 0.3328, 1.0, 0.0522], ["Si", 0.1662, 0.1664, 0.0526], ["Si", 0.3336, 0.5002, 0.0526], ["Si", 0.4996, 0.8337, 0.0522], ["Si", 0.4989, 0.3336, 0.0525], ["Si", 0.6677, 0.6681, 0.0518], ["Si", 0.8331, 0.0002, 0.0523], ["Si", 0.6662, 0.1663, 0.0526], ["Si", 0.8324, 0.5011, 0.0524], ["Si", 0.9998, 0.834, 0.0515], ["Si", 0.9991, 0.3329, 0.0529], ["C", 0.1667, 0.5, 0.0657], ["C", 0.3333, 0.8333, 0.0657], ["C", 0.1667, 1.0, 0.0657], ["C", 0.3333, 0.3333, 0.0657], ["C", 0.5, 0.6667, 0.0657], ["C", 0.5, 0.1667, 0.0657], ["C", 0.6667, 0.5, 0.0657], ["C", 0.8333, 0.8333, 0.0657], ["C", 0.6667, 1.0, 0.0657], ["C", 0.8333, 0.3333, 0.0657], ["C", 0.0, 0.6667, 0.0657], ["C", 0.0, 0.1667, 0.0657], ["Si", 0.1667, 0.5, 0.1052], ["Si", 0.3333, 0.8333, 0.1052], ["Si", 0.1667, 1.0, 0.1052], ["Si", 0.3333, 0.3333, 0.1052], ["Si", 0.5, 0.6667, 0.1052], ["Si", 0.5, 0.1667, 0.1052], ["Si", 0.6667, 0.5, 0.1052], ["Si", 0.8333, 0.8333, 0.1052], ["Si", 0.6667, 1.0, 0.1052], ["Si", 0.8333, 0.3333, 0.1052], ["Si", 0.0, 0.6667, 0.1052], ["Si", 0.0, 0.1667, 0.1052], ["C", 0.1667, 0.6667, 0.1184], ["C", 0.3333, 0.0, 0.1184], ["C", 0.1667, 0.1667, 0.1184], ["C", 0.3333, 0.5, 0.1184], ["C", 0.5, 0.8333, 0.1184], ["C", 0.5, 0.3333, 0.1184], ["C", 0.6667, 0.6667, 0.1184], ["C", 0.8333, 0.0, 0.1184], ["C", 0.6667, 0.1667, 0.1184], ["C", 0.8333, 0.5, 0.1184], ["C", 0.0, 0.8333, 0.1184], ["C", 0.0, 0.3333, 0.1184], ["Si", 0.1667, 0.6667, 0.1579], ["Si", 0.3333, 0.0, 0.1579], ["Si", 0.1667, 0.1667, 0.1579], ["Si", 0.3333, 0.5, 0.1579], ["Si", 0.5, 0.8333, 0.1579], ["Si", 0.5, 0.3333, 0.1579], ["Si", 0.6667, 0.6667, 0.1579], ["Si", 0.8333, 0.0, 0.1579], ["Si", 0.6667, 0.1667, 0.1579], ["Si", 0.8333, 0.5, 0.1579], ["Si", 0.0, 0.8333, 0.1579], ["Si", 0.0, 0.3333, 0.1579], ["C", 1.0, 0.5, 0.1709], ["C", 0.1667, 0.8333, 0.1709], ["C", 0.0, 0.0, 0.1709], ["C", 0.1667, 0.3333, 0.1709], ["C", 0.3333, 0.6667, 0.1709], ["C", 0.3333, 0.1667, 0.1709], ["C", 0.5, 0.5, 0.1709], ["C", 0.6667, 0.8333, 0.1709], ["C", 0.5, 1.0, 0.1709], ["C", 0.6667, 0.3333, 0.1709], ["C", 0.8333, 0.6667, 0.1709], ["C", 0.8333, 0.1667, 0.1709], ["Si", 1.0, 0.5, 0.2105], ["Si", 0.1667, 0.8333, 0.2105], ["Si", 0.0, 0.0, 0.2105], ["Si", 0.1667, 0.3333, 0.2105], ["Si", 0.3333, 0.6667, 0.2105], ["Si", 0.3333, 0.1667, 0.2105], ["Si", 0.5, 0.5, 0.2105], ["Si", 0.6667, 0.8333, 0.2105], ["Si", 0.5, 1.0, 0.2105], ["Si", 0.6667, 0.3333, 0.2105], ["Si", 0.8333, 0.6667, 0.2105], ["Si", 0.8333, 0.1667, 0.2105], ["C", 0.1667, 0.6667, 0.2237], ["C", 0.3333, 0.0, 0.2237], ["C", 0.1667, 0.1667, 0.2237], ["C", 0.3333, 0.5, 0.2237], ["C", 0.5, 0.8333, 0.2237], ["C", 0.5, 0.3333, 0.2237], ["C", 0.6667, 0.6667, 0.2237], ["C", 0.8333, 0.0, 0.2237], ["C", 0.6667, 0.1667, 0.2237], ["C", 0.8333, 0.5, 0.2237], ["C", 0.0, 0.8333, 0.2237], ["C", 0.0, 0.3333, 0.2237], ["H", 0.1667, 0.6667, 0.246], ["H", 0.3333, 0.0, 0.246], ["H", 0.1667, 0.1667, 0.246], ["H", 0.3333, 0.5, 0.246], ["H", 0.5, 0.8333, 0.246], ["H", 0.5, 0.3333, 0.246], ["H", 0.6667, 0.6667, 0.246], ["H", 0.8333, 0.0, 0.246], ["H", 0.6667, 0.1667, 0.246], ["H", 0.8333, 0.5, 0.246], ["H", 0.0, 0.8333, 0.246], ["H", 0.0, 0.3333, 0.246], ["O", 0.6464, 0.3234, 0.9673], ["Sr", 0.6152, 0.4478, 0.6402], ["O", 0.6615, 0.861, 0.9645], ["O", 0.4453, 0.0911, 0.8437], ["O", 0.9943, 0.5767, 0.8115], ["O", 0.4067, 0.3369, 0.847], ["O", 0.3367, 0.6561, 0.9645], ["Sr", 0.0257, 0.5088, 0.8734], ["Hf", 0.7339, 0.9701, 0.8744], ["O", 0.2794, 0.5846, 0.7254], ["Sr", 0.321, 0.0294, 0.7538], ["Sr", 0.3917, 0.4805, 0.6948], ["Sr", 0.088, 0.1735, 0.7127], ["O", 0.9975, 0.0286, 0.964], ["O", 0.2378, 0.7989, 0.7829], ["O", 0.7939, 0.494, 0.7602], ["O", 0.5242, 0.1241, 0.7905], ["O", 0.0593, 0.1976, 0.6618], ["O", 0.1785, 0.4874, 0.779], ["O", 0.8003, 0.6348, 0.6067], ["O", 0.3492, 0.071, 0.9066], ["Hf", 0.4203, 0.6602, 0.7563], ["O", 0.0733, 0.9516, 0.7314], ["Sr", 0.085, 0.8635, 0.8073], ["O", 0.3241, 0.1637, 0.965], ["O", 0.1384, 0.1759, 0.9131], ["O", 0.2488, 0.6224, 0.8475], ["Sr", 0.3364, 0.4024, 0.9321], ["Sr", 0.4244, 0.0095, 0.6336], ["O", 0.5343, 0.8559, 0.7417], ["Hf", 0.1949, 0.1661, 0.638], ["O", 0.2325, 0.1242, 0.7993], ["Sr", 0.811, 0.9936, 0.6437], ["O", 0.8292, 0.1673, 0.9649], ["O", 0.9562, 0.2468, 0.741], ["O", 0.1967, 0.9932, 0.6547], ["O", 0.5426, 0.3801, 0.9182], ["Hf", 0.6522, 0.0141, 0.9373], ["Sr", 0.0324, 0.5116, 0.7386], ["Hf", 0.6405, 0.1096, 0.8248], ["Hf", 0.858, 0.7403, 0.8606], ["O", 0.3529, 0.1769, 0.6073], ["O", 0.6545, 0.8292, 0.607], ["O", 0.1484, 0.7061, 0.9091], ["O", 0.5878, 0.2179, 0.6619], ["O", 0.6576, 0.1898, 0.9194], ["O", 0.5073, 0.5168, 0.966], ["Sr", 0.7006, 0.848, 0.8041], ["Sr", 0.6947, 0.1162, 0.7518], ["O", 0.5555, 0.5954, 0.7438], ["O", 0.5859, 0.9049, 0.8413], ["Hf", 0.0048, 0.2025, 0.9373], ["O", 0.837, 0.6723, 0.9624], ["O", 0.6134, 0.4476, 0.7032], ["O", 0.3619, 0.2831, 0.666], ["Hf", 0.7821, 0.502, 0.8016], ["Sr", 0.8095, 0.4666, 0.9329], ["Hf", 0.4779, 0.2203, 0.6932], ["Sr", 0.1242, 0.9426, 0.9344], ["O", 0.5566, 0.8874, 0.9041], ["O", 0.0172, 0.0048, 0.6096], ["O", 0.7842, 0.0983, 0.7979], ["O", 0.0756, 0.8478, 0.8581], ["Sr", 0.3636, 0.7892, 0.6943], ["O", 0.0754, 0.4156, 0.9204], ["O", 0.1774, 0.3152, 0.6079], ["Sr", 0.1918, 0.1127, 0.8687], ["O", 0.4917, 0.5179, 0.6077], ["O", 0.1723, 0.8013, 0.9654], ["O", 0.4994, 0.0162, 0.9642], ["O", 0.9939, 0.5241, 0.6071], ["O", 0.3054, 0.5842, 0.6612], ["Sr", 0.0062, 0.7583, 0.6345], ["O", 0.9885, 0.499, 0.9673], ["O", 0.8339, 0.0498, 0.9138], ["O", 0.8307, 0.1723, 0.6091], ["Hf", 0.4851, 0.1926, 0.9375], ["O", 0.5653, 0.2195, 0.7322], ["Sr", 0.4589, 0.5898, 0.846], ["O", 0.695, 0.3327, 0.8263], ["Hf", 0.1116, 0.8964, 0.6939], ["O", 0.0836, 0.7024, 0.6929], ["O", 0.3372, 0.0051, 0.7019], ["Hf", 0.4796, 0.6874, 0.6363], ["O", 0.5523, 0.4139, 0.7897], ["Hf", 0.4344, 0.231, 0.8141], ["Sr", 0.744, 0.7118, 0.7058], ["O", 0.6816, 0.7363, 0.8785], ["O", 0.8287, 0.5628, 0.8806], ["Hf", 0.5655, 0.4023, 0.7458], ["O", 0.4386, 0.682, 0.7991], ["O", 0.8905, 0.9576, 0.8519], ["O", 0.2054, 0.8511, 0.6054], ["O", 0.5319, 0.8769, 0.654], ["Hf", 0.2145, 0.6376, 0.8062], ["Sr", 0.0532, 0.2355, 0.7853], ["Sr", 0.6671, 0.6933, 0.9329], ["O", 0.7621, 0.1654, 0.8611], ["Hf", 0.1608, 0.6169, 0.9435], ["O", 0.1555, 0.331, 0.9671], ["Sr", 0.6056, 0.3027, 0.8753], ["Sr", 0.348, 0.8761, 0.8769], ["O", 0.3542, 0.2835, 0.7317], ["Sr", 0.0784, 0.4196, 0.6397], ["O", 0.7994, 0.6869, 0.8196], ["O", 0.9278, 0.87, 0.6762], ["O", 0.3323, 0.6671, 0.6058], ["O", 0.5981, 0.6426, 0.6635]]}, "structure_after_r2scan": {"lattice_angstrom": [[9.228, 5.328, 0.0], [-9.228, 5.328, 0.0], [0.0, 0.0, 47.85]], "sites_fractional": [["Si", 0.0021, 0.5029, 0.5746], ["Si", 0.1707, 0.831, 0.573], ["Si", 0.0044, 0.9981, 0.5755], ["Si", 0.1709, 0.3289, 0.5746], ["Si", 0.3295, 0.6639, 0.5731], ["Si", 0.3375, 0.1679, 0.5738], ["Si", 0.499, 0.5074, 0.5742], ["Si", 0.6695, 0.8331, 0.5738], ["Si", 0.4997, 0.9971, 0.5638], ["Si", 0.6689, 0.3361, 0.5649], ["Si", 0.8249, 0.6602, 0.5738], ["Si", 0.8404, 0.1679, 0.5763], ["C", 0.1667, 0.6654, 0.5591], ["C", 0.3354, 0.0022, 0.5588], ["C", 0.1697, 0.1633, 0.5602], ["C", 0.3318, 0.4984, 0.5598], ["C", 0.5011, 0.8315, 0.5593], ["C", 0.5014, 0.3371, 0.5604], ["C", 0.6654, 0.6674, 0.5593], ["C", 0.8371, 0.0009, 0.5614], ["C", 0.6698, 0.1668, 0.5604], ["C", 0.8355, 0.4999, 0.5589], ["C", 0.999, 0.8292, 0.5613], ["C", 0.0032, 0.334, 0.5615], ["Si", 0.166, 0.6652, 0.5204], ["Si", 0.3322, 0.9998, 0.5192], ["Si", 0.1665, 0.1657, 0.5209], ["Si", 0.3322, 0.4995, 0.5207], ["Si", 0.4997, 0.8317, 0.5194], ["Si", 0.4995, 0.335, 0.5198], ["Si", 0.6667, 0.6674, 0.5205], ["Si", 0.8356, 0.0004, 0.5214], ["Si", 0.6684, 0.1669, 0.5188], ["Si", 0.8346, 0.5011, 0.5194], ["Si", 0.9989, 0.8323, 0.5213], ["Si", 0.0018, 0.3334, 0.5215], ["C", 0.1667, 0.5, 0.5071], ["C", 0.3333, 0.8333, 0.5071], ["C", 0.1667, 1.0, 0.5071], ["C", 0.3333, 0.3333, 0.5071], ["C", 0.5, 0.6667, 0.5071], ["C", 0.5, 0.1667, 0.5071], ["C", 0.6667, 0.5, 0.5071], ["C", 0.8333, 0.8333, 0.5071], ["C", 0.6667, 1.0, 0.5071], ["C", 0.8333, 0.3333, 0.5071], ["C", 0.0, 0.6667, 0.5071], ["C", 0.0, 0.1667, 0.5071], ["Si", 0.1667, 0.5, 0.4675], ["Si", 0.3333, 0.8333, 0.4675], ["Si", 0.1667, 1.0, 0.4675], ["Si", 0.3333, 0.3333, 0.4675], ["Si", 0.5, 0.6667, 0.4675], ["Si", 0.5, 0.1667, 0.4675], ["Si", 0.6667, 0.5, 0.4675], ["Si", 0.8333, 0.8333, 0.4675], ["Si", 0.6667, 1.0, 0.4675], ["Si", 0.8333, 0.3333, 0.4675], ["Si", 0.0, 0.6667, 0.4675], ["Si", 0.0, 0.1667, 0.4675], ["C", 0.1667, 0.6667, 0.4543], ["C", 0.3333, 0.0, 0.4543], ["C", 0.1667, 0.1667, 0.4543], ["C", 0.3333, 0.5, 0.4543], ["C", 0.5, 0.8333, 0.4543], ["C", 0.5, 0.3333, 0.4543], ["C", 0.6667, 0.6667, 0.4543], ["C", 0.8333, 0.0, 0.4543], ["C", 0.6667, 0.1667, 0.4543], ["C", 0.8333, 0.5, 0.4543], ["C", 0.0, 0.8333, 0.4543], ["C", 0.0, 0.3333, 0.4543], ["Si", 0.1667, 0.6667, 0.4148], ["Si", 0.3333, 0.0, 0.4148], ["Si", 0.1667, 0.1667, 0.4148], ["Si", 0.3333, 0.5, 0.4148], ["Si", 0.5, 0.8333, 0.4148], ["Si", 0.5, 0.3333, 0.4148], ["Si", 0.6667, 0.6667, 0.4148], ["Si", 0.8333, 0.0, 0.4148], ["Si", 0.6667, 0.1667, 0.4148], ["Si", 0.8333, 0.5, 0.4148], ["Si", 0.0, 0.8333, 0.4148], ["Si", 0.0, 0.3333, 0.4148], ["C", 1.0, 0.5, 0.4018], ["C", 0.1667, 0.8333, 0.4018], ["C", 0.0, 0.0, 0.4018], ["C", 0.1667, 0.3333, 0.4018], ["C", 0.3333, 0.6667, 0.4018], ["C", 0.3333, 0.1667, 0.4018], ["C", 0.5, 0.5, 0.4018], ["C", 0.6667, 0.8333, 0.4018], ["C", 0.5, 1.0, 0.4018], ["C", 0.6667, 0.3333, 0.4018], ["C", 0.8333, 0.6667, 0.4018], ["C", 0.8333, 0.1667, 0.4018], ["Si", 1.0, 0.5, 0.3622], ["Si", 0.1667, 0.8333, 0.3622], ["Si", 0.0, 0.0, 0.3622], ["Si", 0.1667, 0.3333, 0.3622], ["Si", 0.3333, 0.6667, 0.3622], ["Si", 0.3333, 0.1667, 0.3622], ["Si", 0.5, 0.5, 0.3622], ["Si", 0.6667, 0.8333, 0.3622], ["Si", 0.5, 1.0, 0.3622], ["Si", 0.6667, 0.3333, 0.3622], ["Si", 0.8333, 0.6667, 0.3622], ["Si", 0.8333, 0.1667, 0.3622], ["C", 0.1667, 0.6667, 0.3491], ["C", 0.3333, 0.0, 0.3491], ["C", 0.1667, 0.1667, 0.3491], ["C", 0.3333, 0.5, 0.3491], ["C", 0.5, 0.8333, 0.3491], ["C", 0.5, 0.3333, 0.3491], ["C", 0.6667, 0.6667, 0.3491], ["C", 0.8333, 0.0, 0.3491], ["C", 0.6667, 0.1667, 0.3491], ["C", 0.8333, 0.5, 0.3491], ["C", 0.0, 0.8333, 0.3491], ["C", 0.0, 0.3333, 0.3491], ["H", 0.1667, 0.6667, 0.3267], ["H", 0.3333, 0.0, 0.3267], ["H", 0.1667, 0.1667, 0.3267], ["H", 0.3333, 0.5, 0.3267], ["H", 0.5, 0.8333, 0.3267], ["H", 0.5, 0.3333, 0.3267], ["H", 0.6667, 0.6667, 0.3267], ["H", 0.8333, 0.0, 0.3267], ["H", 0.6667, 0.1667, 0.3267], ["H", 0.8333, 0.5, 0.3267], ["H", 0.0, 0.8333, 0.3267], ["H", 0.0, 0.3333, 0.3267], ["Si", 0.9944, 0.4972, 0.0019], ["Si", 0.1668, 0.8263, 0.9996], ["Si", 0.9986, 0.0047, 0.9986], ["Si", 0.1655, 0.333, 0.0013], ["Si", 0.3349, 0.6632, 1.0], ["Si", 0.3292, 0.1661, 0.0001], ["Si", 0.5013, 0.5022, 0.9997], ["Si", 0.6655, 0.8379, 0.9995], ["Si", 0.4973, 0.0013, 0.9997], ["Si", 0.6607, 0.3312, 0.001], ["Si", 0.8336, 0.6686, 0.9974], ["Si", 0.8311, 0.1669, 0.0001], ["C", 0.1663, 0.6622, 0.0136], ["C", 0.3305, 0.9984, 0.0125], ["C", 0.1646, 0.1661, 0.0134], ["C", 0.3334, 0.4991, 0.0135], ["C", 0.4975, 0.834, 0.0125], ["C", 0.4958, 0.3327, 0.0135], ["C", 0.6686, 0.6709, 0.0121], ["C", 0.8324, 0.0012, 0.013], ["C", 0.6648, 0.1656, 0.0132], ["C", 0.8292, 0.5007, 0.0129], ["C", 0.0011, 0.8352, 0.011], ["C", 0.9972, 0.3319, 0.0135], ["Si", 0.1669, 0.6658, 0.0528], ["Si", 0.3328, 0.9996, 0.0523], ["Si", 0.1663, 0.1662, 0.0526], ["Si", 0.3334, 0.4998, 0.0526], ["Si", 0.4994, 0.8334, 0.0523], ["Si", 0.4988, 0.3332, 0.0526], ["Si", 0.6676, 0.6677, 0.0519], ["Si", 0.8333, 0.0, 0.0524], ["Si", 0.6664, 0.1661, 0.0526], ["Si", 0.8322, 0.5006, 0.0524], ["Si", 1.0, 0.8338, 0.0516], ["Si", 0.9991, 0.3326, 0.0528], ["C", 0.1667, 0.5, 0.0657], ["C", 0.3333, 0.8333, 0.0657], ["C", 0.1667, 1.0, 0.0657], ["C", 0.3333, 0.3333, 0.0657], ["C", 0.5, 0.6667, 0.0657], ["C", 0.5, 0.1667, 0.0657], ["C", 0.6667, 0.5, 0.0657], ["C", 0.8333, 0.8333, 0.0657], ["C", 0.6667, 1.0, 0.0657], ["C", 0.8333, 0.3333, 0.0657], ["C", 0.0, 0.6667, 0.0657], ["C", 0.0, 0.1667, 0.0657], ["Si", 0.1667, 0.5, 0.1052], ["Si", 0.3333, 0.8333, 0.1052], ["Si", 0.1667, 1.0, 0.1052], ["Si", 0.3333, 0.3333, 0.1052], ["Si", 0.5, 0.6667, 0.1052], ["Si", 0.5, 0.1667, 0.1052], ["Si", 0.6667, 0.5, 0.1052], ["Si", 0.8333, 0.8333, 0.1052], ["Si", 0.6667, 1.0, 0.1052], ["Si", 0.8333, 0.3333, 0.1052], ["Si", 0.0, 0.6667, 0.1052], ["Si", 0.0, 0.1667, 0.1052], ["C", 0.1667, 0.6667, 0.1184], ["C", 0.3333, 0.0, 0.1184], ["C", 0.1667, 0.1667, 0.1184], ["C", 0.3333, 0.5, 0.1184], ["C", 0.5, 0.8333, 0.1184], ["C", 0.5, 0.3333, 0.1184], ["C", 0.6667, 0.6667, 0.1184], ["C", 0.8333, 0.0, 0.1184], ["C", 0.6667, 0.1667, 0.1184], ["C", 0.8333, 0.5, 0.1184], ["C", 0.0, 0.8333, 0.1184], ["C", 0.0, 0.3333, 0.1184], ["Si", 0.1667, 0.6667, 0.1579], ["Si", 0.3333, 0.0, 0.1579], ["Si", 0.1667, 0.1667, 0.1579], ["Si", 0.3333, 0.5, 0.1579], ["Si", 0.5, 0.8333, 0.1579], ["Si", 0.5, 0.3333, 0.1579], ["Si", 0.6667, 0.6667, 0.1579], ["Si", 0.8333, 0.0, 0.1579], ["Si", 0.6667, 0.1667, 0.1579], ["Si", 0.8333, 0.5, 0.1579], ["Si", 0.0, 0.8333, 0.1579], ["Si", 0.0, 0.3333, 0.1579], ["C", 1.0, 0.5, 0.1709], ["C", 0.1667, 0.8333, 0.1709], ["C", 0.0, 0.0, 0.1709], ["C", 0.1667, 0.3333, 0.1709], ["C", 0.3333, 0.6667, 0.1709], ["C", 0.3333, 0.1667, 0.1709], ["C", 0.5, 0.5, 0.1709], ["C", 0.6667, 0.8333, 0.1709], ["C", 0.5, 1.0, 0.1709], ["C", 0.6667, 0.3333, 0.1709], ["C", 0.8333, 0.6667, 0.1709], ["C", 0.8333, 0.1667, 0.1709], ["Si", 1.0, 0.5, 0.2105], ["Si", 0.1667, 0.8333, 0.2105], ["Si", 0.0, 0.0, 0.2105], ["Si", 0.1667, 0.3333, 0.2105], ["Si", 0.3333, 0.6667, 0.2105], ["Si", 0.3333, 0.1667, 0.2105], ["Si", 0.5, 0.5, 0.2105], ["Si", 0.6667, 0.8333, 0.2105], ["Si", 0.5, 1.0, 0.2105], ["Si", 0.6667, 0.3333, 0.2105], ["Si", 0.8333, 0.6667, 0.2105], ["Si", 0.8333, 0.1667, 0.2105], ["C", 0.1667, 0.6667, 0.2237], ["C", 0.3333, 0.0, 0.2237], ["C", 0.1667, 0.1667, 0.2237], ["C", 0.3333, 0.5, 0.2237], ["C", 0.5, 0.8333, 0.2237], ["C", 0.5, 0.3333, 0.2237], ["C", 0.6667, 0.6667, 0.2237], ["C", 0.8333, 0.0, 0.2237], ["C", 0.6667, 0.1667, 0.2237], ["C", 0.8333, 0.5, 0.2237], ["C", 0.0, 0.8333, 0.2237], ["C", 0.0, 0.3333, 0.2237], ["H", 0.1667, 0.6667, 0.246], ["H", 0.3333, 0.0, 0.246], ["H", 0.1667, 0.1667, 0.246], ["H", 0.3333, 0.5, 0.246], ["H", 0.5, 0.8333, 0.246], ["H", 0.5, 0.3333, 0.246], ["H", 0.6667, 0.6667, 0.246], ["H", 0.8333, 0.0, 0.246], ["H", 0.6667, 0.1667, 0.246], ["H", 0.8333, 0.5, 0.246], ["H", 0.0, 0.8333, 0.246], ["H", 0.0, 0.3333, 0.246], ["O", 0.6439, 0.3191, 0.9675], ["Sr", 0.6098, 0.4279, 0.6384], ["O", 0.6622, 0.8586, 0.9653], ["O", 0.4434, 0.0798, 0.8447], ["O", 0.996, 0.5579, 0.813], ["O", 0.4147, 0.3292, 0.8473], ["O", 0.3362, 0.6537, 0.965], ["Sr", 0.028, 0.5003, 0.8746], ["Hf", 0.7331, 0.9571, 0.8754], ["O", 0.2748, 0.5542, 0.7252], ["Sr", 0.325, 0.0123, 0.7541], ["Sr", 0.3943, 0.4622, 0.6941], ["Sr", 0.091, 0.1585, 0.7136], ["O", 0.9988, 0.0254, 0.9644], ["O", 0.2429, 0.7961, 0.7872], ["O", 0.7987, 0.4758, 0.7607], ["O", 0.5221, 0.1076, 0.7913], ["O", 0.0641, 0.1887, 0.6624], ["O", 0.1808, 0.4795, 0.7787], ["O", 0.7978, 0.6287, 0.6066], ["O", 0.3467, 0.0566, 0.9077], ["Hf", 0.4128, 0.6295, 0.7569], ["O", 0.0792, 0.9368, 0.7319], ["Sr", 0.0849, 0.8565, 0.8092], ["O", 0.3241, 0.1597, 0.9654], ["O", 0.1416, 0.1723, 0.9134], ["O", 0.2507, 0.6101, 0.8485], ["Sr", 0.3377, 0.4033, 0.9316], ["Sr", 0.4199, 0.9902, 0.634], ["O", 0.5137, 0.8281, 0.7433], ["Hf", 0.1967, 0.1553, 0.638], ["O", 0.2323, 0.1155, 0.8009], ["Sr", 0.8137, 0.9877, 0.6434], ["O", 0.8307, 0.1648, 0.9651], ["O", 0.9536, 0.2231, 0.7425], ["O", 0.1952, 0.9814, 0.6549], ["O", 0.537, 0.3695, 0.9179], ["Hf", 0.6539, 0.0097, 0.9381], ["Sr", 0.0256, 0.4839, 0.7378], ["Hf", 0.636, 0.0915, 0.8257], ["Hf", 0.8584, 0.7283, 0.8616], ["O", 0.358, 0.1728, 0.6075], ["O", 0.6549, 0.8257, 0.6072], ["O", 0.1459, 0.7002, 0.9096], ["O", 0.5909, 0.2022, 0.6613], ["O", 0.6572, 0.1837, 0.9199], ["O", 0.5063, 0.5124, 0.9662], ["Sr", 0.6997, 0.8306, 0.8058], ["Sr", 0.6897, 0.0897, 0.7526], ["O", 0.5574, 0.5774, 0.7435], ["O", 0.5804, 0.8879, 0.8428], ["Hf", 0.0073, 0.1967, 0.938], ["O", 0.8379, 0.6705, 0.9629], ["O", 0.6195, 0.4298, 0.7031], ["O", 0.3665, 0.267, 0.6658], ["Hf", 0.786, 0.4862, 0.8021], ["Sr", 0.8071, 0.4618, 0.9338], ["Hf", 0.4837, 0.2048, 0.6931], ["Sr", 0.1177, 0.9318, 0.9341], ["O", 0.5571, 0.8752, 0.9055], ["O", 0.0171, 0.0004, 0.6098], ["O", 0.78, 0.0788, 0.799], ["O", 0.0749, 0.8398, 0.8601], ["Sr", 0.3624, 0.7676, 0.6953], ["O", 0.0812, 0.4131, 0.921], ["O", 0.1787, 0.3103, 0.6082], ["Sr", 0.2111, 0.1084, 0.8704], ["O", 0.4912, 0.5126, 0.6077], ["O", 0.1722, 0.7989, 0.9658], ["O", 0.5012, 0.0131, 0.9647], ["O", 0.9939, 0.5187, 0.6077], ["O", 0.3081, 0.5686, 0.6608], ["Sr", 0.0018, 0.7463, 0.6344], ["O", 0.9883, 0.4964, 0.9675], ["O", 0.8348, 0.042, 0.9143], ["O", 0.83, 0.17, 0.6095], ["Hf", 0.4829, 0.1853, 0.9381], ["O", 0.5705, 0.2014, 0.7322], ["Sr", 0.4599, 0.5788, 0.8482], ["O", 0.6954, 0.3167, 0.8265], ["Hf", 0.1149, 0.8819, 0.6942], ["O", 0.0828, 0.6862, 0.6934], ["O", 0.3402, 0.9881, 0.7014], ["Hf", 0.4824, 0.6762, 0.6363], ["O", 0.5563, 0.398, 0.7893], ["Hf", 0.4369, 0.2198, 0.8144], ["Sr", 0.7451, 0.6907, 0.7045], ["O", 0.6851, 0.726, 0.8805], ["O", 0.8291, 0.5505, 0.8813], ["Hf", 0.5721, 0.3857, 0.7457], ["O", 0.4376, 0.6605, 0.7999], ["O", 0.8807, 0.9385, 0.851], ["O", 0.2019, 0.8486, 0.6055], ["O", 0.5347, 0.8629, 0.6556], ["Hf", 0.2179, 0.6271, 0.8073], ["Sr", 0.0502, 0.2224, 0.7871], ["Sr", 0.6674, 0.6911, 0.9341], ["O", 0.7582, 0.1503, 0.8618], ["Hf", 0.161, 0.6146, 0.9443], ["O", 0.1576, 0.328, 0.9673], ["Sr", 0.6109, 0.2928, 0.8759], ["Sr", 0.3496, 0.8653, 0.8779], ["O", 0.3603, 0.2656, 0.7315], ["Sr", 0.0768, 0.4081, 0.6397], ["O", 0.8008, 0.6686, 0.8207], ["O", 0.9316, 0.862, 0.6773], ["O", 0.3377, 0.6725, 0.6064], ["O", 0.599, 0.6248, 0.663]]}, "definitions": "The barrier for holes is the channel's valence edge less the insulator's, and that for electrons is the insulator's conduction edge less the channel's. By our own rule, the glass's valence edge passes over one filled level for every 20 anions, which in oxides usually puts it 0.2 to 0.7 eV under the highest, and with nitrogen can put it further. Its conduction edge passes over up to as many empty levels that are spread over fewer than ten atoms.", "run_times": ["r²SCAN and HSE06 on the channel's crystal (8 atoms): 8 s on 16 vCPUs (Intel Xeon).", "melt, quench and vibrations of the glass with PET-MAD, 6 runs (101 atoms): 1,459 to 1,551 s each on 4 vCPUs (AMD EPYC).", "r²SCAN relaxation of the glass in the DFT code, 6 runs (101 atoms): 190 to 636 s each on 16 vCPUs (AMD EPYC, Intel Xeon).", "levels of the glass in the DFT code, once with HSE06 and twice with dielectric-dependent PBE0, 6 runs (101 atoms): 449 to 887 s each on 16 vCPUs (AMD EPYC, Intel Xeon).", "melt and quench of the insulator on the channel with PET-MAD, 10 runs (276 atoms): 640 to 2,003 s each on 16 vCPUs (AMD EPYC, Intel Xeon).", "r²SCAN relaxation of the stack in the DFT code, 10 runs (372 atoms): 292 to 755 s each on 16 vCPUs (AMD EPYC, Intel Xeon)."]}